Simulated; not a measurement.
{"formula": "Zr4N3", "space_group": "I4/mmm", "property": "relaxed structure and formation energy", "method": {"name": "r²SCAN", "program": "dft", "known_error": "On compounds other than oxides and halides in our tests, it missed measured formation enthalpies by 0.06 eV per atom and volumes by 1.6% on average. Its competing phases and elements may have used any of our builds. Put on one zero, their energies agreed within 0.13 meV per atom in nine of ten, but about one magnetic run in fifty ended in another state."}, "notes": ["A learned potential took the relaxation's first steps, and DFT finished it. No distortion of lower symmetry was looked for, except any that an order of spins or orbitals brings, so the crystal may be unstable against one.", "The hull is built from a list of measured and predicted phases of these elements, in the same method. Most of those were relaxed by a learned potential and then loosely by DFT, which in a few left the potential's cell as it was.", "In our tests the cohesive energies of 22 transition metals missed by 0.4 eV per atom on average, and a compound carries its elements' errors in proportion.", "The states at the Fermi level are averaged over about 0.1 eV.", "A label such as Zr1 counts that element's sites, in the structure's order.", "The formation energy is relative to ω-Zr (lower in r²SCAN than its usual form) and N₂ molecules."], "values": {"formation_energy_eV_per_atom": -1.677, "energy_above_hull_meV_per_atom": 30, "cohesive_energy_eV_per_atom": 6.98, "band_gap_eV": 0.0, "states_at_fermi_level_per_eV_per_atom": 0.48, "unenhanced_sommerfeld_coefficient_mJ_per_K2_per_mol_of_atoms": 1.12, "density_g_per_cm3": 6.97, "volume_Å3_per_atom": 13.85, "magnetic_order": "none", "dimensions_of_bonding": 3, "is_polar": false, "nearest_neighbours_Å": {"Zr–N": 2.19}, "neighbours": {"Zr1": "4 N (2 at 2.29 and 2 at 2.31 Å) and 12 Zr (4 at 3.17, 4 at 3.24 and 4 at 3.34 Å)", "Zr2": "5 N (1 at 2.19 and 4 at 2.29 Å) and 12 Zr (4 at 3.17, 4 at 3.25 and 4 at 3.34 Å)", "N1": "6 Zr (2 at 2.19 and 4 at 2.29 Å)", "N2": "6 Zr (4 at 2.29 and 2 at 2.31 Å)"}, "lowest_mixture_of_other_formulas": [{"formula": "ZrN", "space_group": "P6_3/mmc", "share_of_atoms": 0.571, "formation_energy_eV_per_atom": -1.953, "structure_is_from": "our own calculations"}, {"formula": "Zr2N", "space_group": "P4_2/mnm", "share_of_atoms": 0.429, "formation_energy_eV_per_atom": -1.38, "structure_is_from": "the Materials Project"}], "energy_above_that_mixture_meV_per_atom": 30}, "structure": {"cell": {"a": 4.579, "c": 9.251}, "sites": [["Zr", "4c", 0, 0.5, 0], ["Zr", "4e", 0, 0, 0.2371], ["N", "2a", 0, 0, 0], ["N", "4d", 0, 0.5, 0.25]], "relaxed_in": "r²SCAN", "before_relaxation": {"source": "a calculated one from the Alexandria database", "space_group": "I4/mmm", "cell": {"a": 4.608, "c": 9.299}, "sites": [["Zr", "4c", 0, 0.5, 0], ["Zr", "4e", 0, 0, 0.237], ["N", "2a", 0, 0, 0], ["N", "4d", 0, 0.5, 0.25]]}}, "notes_on_the_results": {"notes": ["Through its 4 N, Zr1 shares edges with 4 Zr, and corners with 12 Zr (Zr–N–Zr 90 to 180°). Through its 5 N, Zr2 shares edges with 8 Zr, and corners with 9 Zr (Zr–N–Zr 93 to 180°).", "Another structure of this formula, one from OQMD in space group C2/m, lies 28 meV per atom below the crystal. That structure has a formation energy of −1.706 eV per atom and 13.9 Å³ per atom, and is listed with 7 atoms in its primitive cell. On its own mesh of k-points, that structure's gap is zero in r²SCAN.", "The ZrN in the mixture lies 16 meV per atom below a measured form, which is in space group Fm-3m (COD 1538058).", "No lower state came from starting with parallel or opposed spins."]}, "run_times": {"relaxation_and_ground_state": ["The learned potential PET-MAD, first guess at the structure, which DFT may not use (7 atoms): 9 s on 4 vCPUs (Intel Xeon).", "r²SCAN single point, 11 runs: from 6 s (7 atoms, 400 k-points, light settings) to 17 s (14 atoms, 196 k-points, spin-polarised, light settings) on 4 vCPUs (AMD EPYC), summing to 1.8 min.", "r²SCAN single point, 2 runs (14 atoms, 216 k-points, spin-polarised, light settings): 9 to 11 s each on 16 vCPUs (AMD EPYC).", "r²SCAN relaxation (7 atoms, 400 k-points, 5 steps): 10 s on 4 vCPUs (AMD EPYC).", "r²SCAN single point with band energies (7 atoms, 432 k-points, bands at 194 k-points): 14 s on 4 vCPUs (AMD EPYC).", "Together these used 15 vCPU-minutes."]}}